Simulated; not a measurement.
{"material": "Hf0.5Zr0.5O2 with Sr on 6.25% of the cation sites and compensating vacancies on 3.12% of the O sites, stress-free", "series": ["Hf0.5Zr0.5O2 with n Sr on cation sites and n anion vacancies, in a cell of 32 formula units, stress-free: the number n changes", "Fluorite oxides with 2 Sr on cation sites and 2 anion vacancies, in a cell of 32 formula units, stress-free: the host changes", "Hf0.5Zr0.5O2 with 2 X on cation sites and 2 anion vacancies, in a cell of 32 formula units, stress-free: the element X changes"], "method": "Plane-wave PAW DFT in our DFT code, with static nuclei, in a neutral periodic cell of 32 formula units, Hf15Zr15Sr2O62. Structures were searched with the learned potential PET-MAD, which also proposed the steps, and relaxed on r²SCAN+rVV10's forces at the k-point (¼, ¼, ¼). Values in r²SCAN, PBEsol and LDA are each relaxed again in that functional, on its own lattice, and HSE06's are single points on the r²SCAN+rVV10 structures. Energies, gaps and charges are taken on four k-points that include Γ, after a search for lower electronic states, which also tries spin in the main method, and in the others if the gap is narrow. A gap is between the last filled and the first empty level there, a defect's included. The smooth cutoff is centred at 570 eV, or 510 eV in HSE06. The cell's edges are free and its angles held. The polar phase's long axis is a, its polar and spacer layers alternate along b, and its polar axis is c. Space groups are those of the pure oxides. The starting state was tested for a plateau by relaxing its atoms further, towards 0.001 eV/Å, and then its cell if they moved, and any fall of over 0.5 meV per formula unit was kept. The reversed states and any minimum on a route weren't tested so. The cations are in one fixed quasi-random arrangement. Coordinations are Hoppe's effective ones, with their weighted bond lengths. The dopants' and vacancies' sites aren't searched again in the reversed state, so it can differ in energy. Uniform reversal is a climbing elastic band on which the rows of anions along c are held in step, as is the ions' net shift along a and b. The atoms are otherwise free. A barrier is its top over the starting state. That top wasn't tested for a second unstable direction, so a lower way may lie beside it. The polarisation is half the charge that a reversal moves along c, by Berry phases. Those phases, and the images' and the reversed state's energies, are at (¼, ¼, ¼). The steepest slope is the field along c at which the band's own path would run downhill throughout. Nothing is relaxed in a field, so it only estimates the intrinsic coercive field. Real films switch by nuclei and moving walls, at lower fields. The free path holds no atoms, and its barrier depends on the cell's size. It was searched with PET-MAD, on which its way between the saddles rests. The other methods have only the saddle that is highest in the main one.", "known_errors": ["The checks against measurements give mean differences, for r²SCAN+rVV10 unless another method is named. Our marks were set beforehand. A value's is in brackets, and changes between compositions or stresses have to be within 50% of their size, with 80% going the right way.", "The polarisation by the tetragonal route, against spontaneous ones inferred from Y-doped HfO2 films: 12% off on 3 values (mark 20%). This met our marks.", "That polarisation, against √3 times the remanent one of (111) HfO2 films with Ce, Y or Zr: 2.1 times as large on 5 values (mark 20%); the changes are 46% off; 2 of 2 go the right way. This missed our marks. A remanent value counts only the part of a film that is polar and switches.", "The steepest slope of a uniform reversal's energy against its polarisation, on the route where it's least, against the coercive fields along c of (111) HfO2 films with Ce, Y or Zr: 7.7 times as large on 5 values (mark 50%). This missed our marks. Films switch by nuclei and moving walls.", "Barriers have no measured values. Other dopants weren't checked, nor the effects of vacancies or strain.", "VASP's r²SCAN+rVV10 differs by 4% on 22 barriers (of 74 meV per formula unit on average).", "In undoped crystals, on 24 barriers (of 106 meV per formula unit on average), the differences from the RPA are 5% for r²SCAN+rVV10, 7% for r²SCAN, 5% for PBEsol, 9% for LDA and 12% for HSE06.", "The free path is searched twice, the second time harder, and the lower sound one is kept. ", "Our DFT code warns that the Berry phases' mesh is coarse, but 2×2×4 k-points changed 15 polarisations by 0.3% at most.", "Another quasi-random arrangement of the dopants changed 48 uniform barriers by 11% on average, and 37 meV per formula unit at most."], "doubts": ["Some of these results are doubtful; see the notes after them."], "starting_state": {"r²SCAN+rVV10": {"a_b_c_A": [5.275, 5.046, 5.113], "volume_per_cation_site_A3": 34.02, "by_element": {"Sr": {"coordination": 6.2, "bond_A": 2.452, "bader_charge_e": 1.6}, "Hf": {"coordination": 6.6, "bond_A": 2.126, "bader_charge_e": 2.72}, "Zr": {"coordination": 6.4, "bond_A": 2.138, "bader_charge_e": 2.68}, "O": {"coordination": 3.3, "bond_A": 2.134, "bader_charge_e": -1.36}}, "mean_anion_shifts_from_fluorite_A": {"tetragonal_along_a": 0.344, "polar_along_c": 0.276, "antipolar_along_c": 0.275}}, "gap_eV": {"r²SCAN+rVV10": 4.01, "HSE06": 5.12}}, "uniform_reversal": {"by the tetragonal structure": {"motion": "The threefold oxygens go back through their fluorite sites, and the same layers end polar.", "no_band_to_a_reversed_state": "In r²SCAN+rVV10 the reversed state relaxed to a structure nearer to the tetragonal phase. It ended 0.41 Å rms from the pure tetragonal phase, with 5 atoms over 0.7 Å from its sites, and 26% of the way to the antipolar phase.", "r²SCAN+rVV10": {"tetragonal_minimum": "a distorted one, in which only 44% of the Hf and Zr that could have eight bonds keep them", "anions'_mean_travel_against_the_cations_A": 0.256, "effective_charge_of_an_anion_over_that_travel_e": -1.99, "images": {"charge_switched_uC_per_cm2": [0.0, 6.8, 15.0, 21.9, 30.7, 38.9, 46.5], "energy_meV_per_formula_unit": [0.0, 8.9, 24.6, 35.4, 29.1, 14.1, 5.5], "largest_force_left_eV_per_A": 0.04}}, "top": {"r²SCAN+rVV10": {"a_b_c_A": [5.218, 5.09, 5.118], "volume_per_cation_site_A3": 33.99, "by_element": {"Sr": {"coordination": 7.3, "bond_A": 2.484, "bader_charge_e": 1.6}, "Hf": {"coordination": 6.3, "bond_A": 2.117, "bader_charge_e": 2.72}, "Zr": {"coordination": 6.5, "bond_A": 2.146, "bader_charge_e": 2.69}, "O": {"coordination": 3.3, "bond_A": 2.136, "bader_charge_e": -1.36}}, "mean_anion_shifts_from_fluorite_A": {"tetragonal_along_a": 0.28, "polar_along_c": 0.148, "antipolar_along_c": 0.136}}, "gap_eV": {"r²SCAN+rVV10": 4.32, "HSE06": 5.46}}}, "with the layers changing roles": {"motion": "The spacer layers turn polar as the polar ones turn into spacers. Halfway is the Pbcn structure, or the tetragonal one where the antipolar shift vanishes.", "barrier_meV_per_formula_unit": {"r²SCAN+rVV10": 57.1, "r²SCAN": 54.1, "PBEsol": 53.5, "HSE06": 51.1}, "polarisation_uC_per_cm2": {"r²SCAN+rVV10": 42.5, "r²SCAN": 40.7, "PBEsol": 42.6}, "steepest_slope_as_a_field_there_and_back_MV_per_cm": {"r²SCAN+rVV10": [6.3, 1.5], "r²SCAN": [5.8, 1.8], "PBEsol": [5.7, 1.5]}, "reversed_state's_energy_meV_per_formula_unit": {"r²SCAN+rVV10": 54.0, "r²SCAN": 50.1, "PBEsol": 51.3}, "antipolar_shift_near_halfway_A": {"r²SCAN+rVV10": 0.06, "r²SCAN": 0.06, "PBEsol": 0.06}, "r²SCAN+rVV10": {"anions'_mean_travel_against_the_cations_A": 0.471, "effective_charge_of_an_anion_over_that_travel_e": -1.98, "images": {"charge_switched_uC_per_cm2": [0.0, 2.4, 5.1, 8.9, 12.4, 16.4, 20.9, 27.3, 33.8, 42.3, 51.9, 59.7, 68.2, 70.2, 71.7, 78.7, 85.0], "energy_meV_per_formula_unit": [0.0, 1.5, 5.1, 9.7, 13.7, 18.4, 23.4, 29.4, 33.5, 36.2, 43.1, 52.3, 57.1, 57.1, 57.0, 55.1, 54.0], "largest_force_left_eV_per_A": 0.05}}, "top": {"r²SCAN+rVV10": {"a_b_c_A": [5.232, 5.105, 5.119], "volume_per_cation_site_A3": 34.18, "by_element": {"Sr": {"coordination": 6.9, "bond_A": 2.458, "bader_charge_e": 1.6}, "Hf": {"coordination": 6.3, "bond_A": 2.12, "bader_charge_e": 2.72}, "Zr": {"coordination": 6.3, "bond_A": 2.136, "bader_charge_e": 2.69}, "O": {"coordination": 3.2, "bond_A": 2.135, "bader_charge_e": -1.36}}, "mean_anion_shifts_from_fluorite_A": {"tetragonal_along_a": 0.298, "polar_along_c": -0.095, "antipolar_along_c": 0.15}}, "gap_eV": {"r²SCAN+rVV10": 4.22, "HSE06": 5.35}}}, "across the cation planes": {"motion": "The threefold oxygens go on through a plane of cations, by the Pbcm structure. That moves charge the opposite way to the other two routes.", "barrier_meV_per_formula_unit": {"r²SCAN+rVV10": 130.5, "r²SCAN": 139.4, "PBEsol": 131.1, "LDA": 130.6, "HSE06": 153.6}, "polarisation_uC_per_cm2": {"r²SCAN+rVV10": 62.4, "r²SCAN": 63.5, "PBEsol": 62.5, "LDA": 62.5}, "steepest_slope_as_a_field_there_and_back_MV_per_cm": {"r²SCAN+rVV10": [16.9, 17.2], "r²SCAN": [17.6, 17.7], "PBEsol": [17.2, 17.5], "LDA": [17.8, 17.9]}, "reversed_state's_energy_meV_per_formula_unit": {"r²SCAN+rVV10": 0.6, "r²SCAN": 0.7, "PBEsol": 0.6, "LDA": 0.4}, "r²SCAN+rVV10": {"anions'_mean_travel_against_the_cations_A": 0.68, "effective_charge_of_an_anion_over_that_travel_e": -2.01, "images": {"charge_switched_uC_per_cm2": [0.0, 7.1, 16.6, 28.8, 44.5, 62.2, 79.4, 94.6, 107.2, 117.4, 124.7], "energy_meV_per_formula_unit": [0.0, 7.0, 36.1, 77.9, 115.8, 130.5, 118.0, 83.1, 39.7, 8.1, 0.6], "largest_force_left_eV_per_A": 0.04}}, "top": {"r²SCAN+rVV10": {"a_b_c_A": [5.308, 4.994, 5.048], "volume_per_cation_site_A3": 33.45, "by_element": {"Sr": {"coordination": 6.4, "bond_A": 2.487, "bader_charge_e": 1.6}, "Hf": {"coordination": 6.2, "bond_A": 2.113, "bader_charge_e": 2.71}, "Zr": {"coordination": 6.0, "bond_A": 2.123, "bader_charge_e": 2.66}, "O": {"coordination": 3.0, "bond_A": 2.113, "bader_charge_e": -1.35}}, "mean_anion_shifts_from_fluorite_A": {"tetragonal_along_a": 0.338, "polar_along_c": 0.607, "antipolar_along_c": 0.608}}, "gap_eV": {"r²SCAN+rVV10": 3.96, "HSE06": 5.01}}}}, "easiest_uniform_route": {"r²SCAN+rVV10": "with the layers changing roles", "r²SCAN": "with the layers changing roles", "PBEsol": "with the layers changing roles", "HSE06": "with the layers changing roles"}, "lowest_free_path_found": {"search": "PET-MAD relaxed 8 paths, towards 2 reversed states. The one that was kept, by its r²SCAN+rVV10 top, began as the route across the cation planes, taken by single rows of oxygen. It has 7 high summits in PET-MAD, of which r²SCAN+rVV10 refined 1.", "barrier_meV_per_formula_unit": {"r²SCAN+rVV10": 22.6, "r²SCAN": 28.0, "PBEsol": 25.1, "LDA": 23.1, "HSE06": 34.4}, "PET-MAD": {"deepest_well_on_the_way_under_both_polar_states_meV_per_formula_unit": 19}, "r²SCAN+rVV10": {"barrier_eV_per_cell": 0.72, "barrier_over_the_lowest_uniform_one": 0.4, "rows_of_oxygen_at_the_top": {"under a fifth of the way": 2, "on their way": 2, "over four fifths of the way": 4}}, "top": {"r²SCAN+rVV10": {"a_b_c_A": [5.261, 5.007, 5.11], "volume_per_cation_site_A3": 33.65, "by_element": {"Sr": {"coordination": 6.1, "bond_A": 2.466, "bader_charge_e": 1.6}, "Hf": {"coordination": 6.5, "bond_A": 2.12, "bader_charge_e": 2.71}, "Zr": {"coordination": 6.5, "bond_A": 2.143, "bader_charge_e": 2.68}, "O": {"coordination": 3.2, "bond_A": 2.132, "bader_charge_e": -1.36}}, "mean_anion_shifts_from_fluorite_A": {"tetragonal_along_a": 0.338, "polar_along_c": 0.739, "antipolar_along_c": 0.734}}, "gap_eV": {"r²SCAN+rVV10": 4.26, "HSE06": 5.37}}}, "changes": {"from": "Hf0.5Zr0.5O2, stress-free", "the barrier to uniform reversal with the layers changing roles, in meV per formula unit": "Not compared, as the two cases' bands pass by different structures halfway.", "the barrier to uniform reversal across the cation planes, in meV per formula unit": {"r²SCAN+rVV10": -17.7, "r²SCAN": -22.4, "PBEsol": -21.3, "LDA": -17.7, "HSE06": -27.9, "methods_agree_on_the_sign": "yes"}, "the barrier on the lowest free path found, in meV per formula unit": {"r²SCAN+rVV10": -34.2, "PBEsol": -31.2, "LDA": -32.8, "methods_agree_on_the_sign": "yes"}, "the polarisation that reverses across the cation planes, in μC/cm²": {"r²SCAN+rVV10": -4.9, "r²SCAN": -5.0, "PBEsol": -4.5, "LDA": -4.2, "methods_agree_on_the_sign": "yes"}}, "r²SCAN+rVV10_structure_at_the_top_with_the_layers_changing_roles": {"cell_A": [[10.464, 0.0, 0.0], [0.0, 10.21, 0.0], [0.0, 0.0, 10.239]], "fractional_positions": {"Sr": "0.9900 0.9819 0.0121; 0.2547 0.4919 0.2635", "Hf": "0.0095 0.9987 0.5301; 0.9946 0.2674 0.7796; 0.0181 0.4867 0.5176; 0.9851 0.7591 0.2846; 0.2618 0.2611 0.5267; 0.2606 0.7583 0.5216; 0.4883 0.2457 0.2823; 0.4921 0.2623 0.7816; 0.5053 0.5240 0.0133; 0.5099 0.4937 0.5283; 0.4901 0.7657 0.2847; 0.7555 0.0196 0.7587; 0.7556 0.2475 0.0174; 0.7618 0.2674 0.5303; 0.7577 0.7484 0.0342", "Zr": "0.9792 0.2503 0.2744; 0.0114 0.5029 0.0277; 0.0147 0.7303 0.7457; 0.2272 0.9960 0.2797; 0.2462 0.9962 0.7658; 0.2310 0.2244 0.0053; 0.2467 0.4954 0.7843; 0.2650 0.7642 0.0326; 0.4969 0.0199 0.0309; 0.5101 0.9995 0.5315; 0.4958 0.7489 0.7627; 0.7398 0.0097 0.2683; 0.7302 0.5022 0.2803; 0.7520 0.5110 0.7818; 0.7603 0.7617 0.5275", "O": "0.1474 0.1085 0.1334; 0.0672 0.1016 0.3707; 0.1697 0.1064 0.6136; 0.1116 0.1256 0.8670; 0.0900 0.3566 0.1416; 0.1296 0.3517 0.4105; 0.1162 0.3696 0.6541; 0.1404 0.3671 0.8987; 0.1696 0.6031 0.0848; 0.0784 0.6150 0.3819; 0.1594 0.6215 0.6318; 0.0860 0.5926 0.8586; 0.1185 0.8440 0.1608; 0.1365 0.8688 0.4068; 0.1143 0.8725 0.6456; 0.1570 0.8566 0.8845; 0.3942 0.1743 0.1184; 0.3238 0.1528 0.3660; 0.4154 0.1453 0.6300; 0.3556 0.1259 0.8776; 0.3988 0.3767 0.4134; 0.3625 0.3853 0.6576; 0.3886 0.3811 0.9125; 0.4148 0.6591 0.1292; 0.3421 0.6658 0.3782; 0.4081 0.6357 0.6268; 0.3569 0.6332 0.8824; 0.3568 0.9108 0.1478; 0.3889 0.9010 0.4021; 0.3648 0.8806 0.6496; 0.4262 0.8795 0.9016; 0.6351 0.1442 0.1412; 0.5780 0.1004 0.3748; 0.6601 0.1243 0.6203; 0.6055 0.1309 0.8836; 0.5240 0.4039 0.1668; 0.6414 0.3634 0.4016; 0.6124 0.3751 0.6573; 0.6424 0.3919 0.9097; 0.6575 0.6111 0.1277; 0.5777 0.6096 0.3790; 0.6571 0.6225 0.6349; 0.6117 0.6468 0.8877; 0.6013 0.8820 0.1407; 0.6399 0.8651 0.4002; 0.6169 0.8811 0.6617; 0.7460 0.9039 0.9131; 0.8764 0.1356 0.1414; 0.8240 0.1486 0.3854; 0.9117 0.1417 0.6345; 0.8551 0.1479 0.8761; 0.8237 0.3816 0.1494; 0.8872 0.3933 0.3997; 0.8642 0.3893 0.6547; 0.8910 0.3912 0.9005; 0.9134 0.6410 0.1294; 0.8221 0.6528 0.3706; 0.9083 0.6350 0.6132; 0.8552 0.6615 0.8748; 0.8467 0.8706 0.1658; 0.8896 0.8902 0.4105; 0.8708 0.8847 0.6642"}}, "notes_on_the_results": {"doubts": ["In LDA, the reversed state of the route with the layers changing roles relaxed to a structure nearer to the tetragonal phase. It ended 0.37 Å rms from the pure tetragonal phase, with 4 atoms over 0.7 Å from its sites, and 23% of the way to the antipolar phase."]}, "run_times": ["tighter r²SCAN+rVV10 relaxations of the phases in our DFT code, 13 runs (94 atoms): 48 to 322 s each on 8 vCPUs (AMD EPYC, Intel Xeon).", "one route's r²SCAN+rVV10 relaxations and elastic bands in our DFT code, with starts and steps from PET-MAD, 2 runs (94 atoms): 921 to 1,639 s each on 4 vCPUs (AMD EPYC).", "one route's r²SCAN+rVV10 relaxations and elastic bands in our DFT code, with starts and steps from PET-MAD (94 atoms): 1,848 s on 8 vCPUs (AMD EPYC).", "a search for paths with PET-MAD, and its r²SCAN+rVV10 saddles in our DFT code, 2 runs (94 atoms): 571 to 826 s each on 16 vCPUs (AMD EPYC).", "r²SCAN+rVV10 single points in our DFT code, with a search for lower electronic states and Bader charges (94 atoms): 834 s on 16 vCPUs (AMD EPYC).", "the phases, bands and saddle relaxed again in r²SCAN, in our DFT code, with steps from PET-MAD (94 atoms): 1,318 s on 8 vCPUs (AMD EPYC).", "tighter r²SCAN relaxations of the phases in our DFT code (94 atoms): 267 s on 8 vCPUs (Intel Xeon).", "r²SCAN single points in our DFT code, with a search for lower electronic states (94 atoms): 365 s on 16 vCPUs (Intel Xeon).", "the phases, bands and saddle relaxed again in PBEsol, in our DFT code, with steps from PET-MAD (94 atoms): 1,046 s on 8 vCPUs (AMD EPYC).", "tighter PBEsol relaxations of the phases in our DFT code (94 atoms): 325 s on 8 vCPUs (Intel Xeon).", "PBEsol single points in our DFT code, with a search for lower electronic states (94 atoms): 93 s on 16 vCPUs (AMD EPYC).", "the phases, bands and saddle relaxed again in LDA, in our DFT code, with steps from PET-MAD (94 atoms): 859 s on 8 vCPUs (AMD EPYC).", "tighter LDA relaxations of the phases in our DFT code (94 atoms): 156 s on 8 vCPUs (AMD EPYC).", "LDA single points in our DFT code, with a search for lower electronic states (94 atoms): 72 s on 16 vCPUs (AMD EPYC).", "HSE06 single points in our DFT code, with a search for lower electronic states (94 atoms): 67 s on one H200.", "r²SCAN+rVV10 single points in our DFT code, with a search for lower electronic states and Berry phases (94 atoms): 1,142 s on 16 vCPUs (AMD EPYC).", "r²SCAN single points in our DFT code, with a search for lower electronic states and Berry phases (94 atoms): 678 s on 16 vCPUs (AMD EPYC).", "PBEsol single points in our DFT code, with a search for lower electronic states and Berry phases (94 atoms): 255 s on 16 vCPUs (AMD EPYC).", "LDA single points in our DFT code, with a search for lower electronic states and Berry phases (94 atoms): 83 s on 16 vCPUs (AMD EPYC).", "r²SCAN+rVV10 single points in our DFT code, with a search for lower electronic states, 2 runs (94 atoms): 81 to 149 s each on 16 vCPUs (AMD EPYC).", "HSE06 single points in our DFT code, with a search for lower electronic states (94 atoms): 15 s on one H100."]}